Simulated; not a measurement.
{"formula": "Y6ReO12", "space_group": "R-3", "property": "relaxed structure and formation energy", "method": {"name": "r²SCAN", "program": "dft", "known_error": "On oxides and halides in our tests, it missed measured formation enthalpies by 0.07 eV per atom and volumes by 1% on average. Its competing phases and elements may have used any of our builds. Put on one zero, their energies agreed within 0.13 meV per atom in nine of ten, but about one magnetic run in fifty ended in another state."}, "notes": ["A learned potential took the relaxation's first steps, and DFT finished it. No distortion of lower symmetry was looked for, except any that an order of spins or orbitals brings, so the crystal may be unstable against one.", "The values with spin–orbit coupling rest on a further run, with no atom moved and the spins started along c. All the others leave it out.", "The hull is built from a list of measured and predicted phases of these elements, in the same method. Most of those were relaxed by a learned potential and then loosely by DFT, which in a few left the potential's cell as it was.", "In our tests the cohesive energies of 22 transition metals missed by 0.4 eV per atom on average, and a compound carries its elements' errors in proportion.", "A label such as O1 counts that element's sites, in the structure's order.", "The formation energy is relative to hcp Y (ferromagnetic in r²SCAN, unlike the real metal; the moments lower that metal by about 40 meV per Y atom), hcp Re and O₂ molecules.", "Our list of phases has no other structure of this formula, so none was compared.", "The magnetic orders were compared without spin–orbit coupling, which is strong on Re, and can change which is lowest.", "r²SCAN can choose the wrong magnetic order, or give one to a crystal that really has none."], "caution": "Some of these results are doubtful; see the notes after them.", "structure": {"cell": {"a": 9.765, "c": 9.3}, "sites": [["Y", "18f", 0.0422, 0.2542, 0.6446], ["Re", "3a", 0, 0, 0], ["O", "18f", 0.0322, 0.2237, 0.4004], ["O", "18f", 0.0387, 0.1842, 0.89]], "relaxed_in": "r²SCAN", "before_relaxation": {"source": "a calculated one from the Open Quantum Materials Database", "space_group": "R-3", "cell": {"a": 9.781, "c": 9.324}, "sites": [["Y", "18f", 0.0422, 0.2547, 0.6441], ["Re", "3a", 0, 0, 0], ["O", "18f", 0.0325, 0.2227, 0.3999], ["O", "18f", 0.0378, 0.1846, 0.8882]]}}, "values": {"formation_energy_eV_per_atom": -3.466, "energy_above_hull_meV_per_atom": 0, "cohesive_energy_eV_per_atom": 6.96, "band_gap_eV": 0.47, "gap_is_direct": true, "least_direct_gap_eV": 0.47, "density_g_per_cm3": 5.91, "volume_Å3_per_atom": 13.48, "magnetic_order": "ferromagnetic", "kind_of_order_is_decided_in_this_method": false, "net_moment_μB_per_formula_unit": 1.0, "formation_energy_with_spin_orbit_eV_per_atom": -3.464, "band_gap_with_spin_orbit_eV": 0.44, "dimensions_of_bonding": 3, "is_polar": false, "nearest_neighbours_Å": {"Re–O": 1.94, "Y–O": 2.19}, "neighbours": {"Y": "7 O at 2.19 to 2.66 Å", "Re": "6 O at 1.94 Å [ReO₆ octahedron, angles 85 to 95°]", "O1": "4 Y at 2.19 to 2.29 Å", "O2": "1 Re at 1.94 Å and 3 Y (1 at 2.38, 1 at 2.42 and 1 at 2.66 Å)"}, "shortest_distances_of_other_pairs_Å": {"Y–Y": 3.54, "Y–Re": 3.59}, "lowest_mixture_of_other_formulas": [{"formula": "Y2O3", "space_group": "Ia-3", "share_of_atoms": 0.421, "formation_energy_eV_per_atom": -3.871, "structure_is_from": "the Materials Project"}, {"formula": "Y3ReO8", "space_group": "P2_1/c", "share_of_atoms": 0.379, "formation_energy_eV_per_atom": -3.131, "structure_is_from": "the Materials Project"}, {"formula": "Y5Re2O12", "space_group": "C2/m", "share_of_atoms": 0.2, "formation_energy_eV_per_atom": -3.183, "structure_is_from": "the Materials Project"}], "energy_above_that_mixture_meV_per_atom": -13}, "notes_on_the_results": {"notes": ["Another state ties with parallel spins, which are shown by convention.", "The lowest orders that were compared lie within 1 meV per magnetic atom of each other, so in this method the crystal would order only below about 10 K, if at all, unless other pairs of spins couple more strongly.", "Through its 7 O, Y shares edges with 8 Y and 1 Re, and corners with 2 Y and 1 Re. Through its 6 O, Re shares edges with 6 Y, and corners with 6 Y.", "The relaxed crystal is itself among the listed phases, one built by analogy with a form of Ho₆ReO₁₂.", "The magnetic order is undecided, since the lowest states are too close to rank with confidence.", "The band gap is direct, at the zone-boundary point k = (0.5, 0, 0.5). Both edges of the gap belong to the majority spin. Here k is in the reciprocal axes of the conventional cell.", "Without a U, the gap in r²SCAN of a compound with moments on an open d shell can be several times too narrow."]}, "run_times": {"relaxation_and_ground_state": ["The learned potential PET-MAD, first guess at the structure, which DFT may not use (19 atoms): 19 s on 4 vCPUs (AMD EPYC).", "r²SCAN single point, 2 runs (19 atoms): 14 s (100 k-points, light settings) and 26 s (54 k-points, spin-polarised) on 4 vCPUs (Intel Xeon).", "r²SCAN single point, 8 runs (spin-polarised): from 5 s (19 atoms, 100 k-points, light settings) to 41 s (38 atoms, 80 k-points) on 16 vCPUs, summing to 2.0 min.", "r²SCAN relaxation (19 atoms, 81 k-points, spin-polarised, 6 steps): 13 s on 16 vCPUs (AMD EPYC).", "r²SCAN single point with band energies, 4 runs (19 atoms, spin-polarised): from 6 s (54 k-points, bands at 12 k-points) to 28 s (160 k-points, bands at 38 k-points) on 16 vCPUs, summing to 64 s.", "r²SCAN+SOC single point with band energies (19 atoms, 54 k-points, bands at 12 k-points): 18 s on 16 vCPUs (Intel Xeon).", "Together these used 61 vCPU-minutes."]}}